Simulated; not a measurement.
{"formula": "Cu2CdSiS4", "space_group": "Pmn2_1", "property": "each d shell's own U and V, and the gap and moments with them", "method": {"name": "linear response for U and V, starting from the crystal as relaxed in r²SCAN", "program": "dft", "settings": {"element": "Cu"}, "run_in": "PBEsol+U+V", "as_run": ["Linear response in the DFT code, in PBEsol, gives this crystal no U. Cu has a full d shell, with every orbital at least 97% filled, and a full shell barely responds to a shift of its levels, so that a U from it would mean nothing."], "in_general": "U, the repulsion within a d shell, and V, that with the ligands' p shells, come from their occupations' response to shifted levels, self-consistently in PBEsol, on the ground state's structure and magnetic order. A U belongs to its functional and orbitals, here the 2+ ions'. Gaps missed measured ones by 0.7 eV on average. A 3d oxide's valence top can be falsely O p, as in LiCoO₂. The DFT code calculates the states, their responses and each U and V. Our own scripts take means, gaps and orbitals' shares from its outputs, and the middle of any V that it gives only as a range."}, "structure": {"cell": {"a": 7.611, "b": 6.44, "c": 6.239}, "sites": [["Cu", "4b", 0.2484, 0.1752, 0], ["Cd", "2a", 0, 0.3468, 0.4969], ["Si", "2a", 0, 0.6809, 0.9934], ["S", "2a", 0, 0.359, 0.9042], ["S", "2a", 0, 0.7086, 0.3361], ["S", "4b", 0.2238, 0.8405, 0.8653]], "relaxed_in": "r²SCAN", "starting_structure": "a calculated one from the Materials Project"}, "values": {"mean_U_by_linear_response_in_eV": null, "mean_V_to_the_ligands_by_linear_response_in_eV": null, "band_gap_by_PBEsol+U+V_in_eV": null, "largest_moment_of_an_atom_by_PBEsol+U+V_in_μB": null, "d_share_of_the_valence-band_top_by_PBEsol+U+V_in_%": null}, "notes_on_the_results": {"notes": ["Linear response in the DFT code, in PBEsol, gives this crystal no U. Cu has a full d shell, with every orbital at least 97% filled, and a full shell barely responds to a shift of its levels, so that a U from it would mean nothing."]}, "run_times": {"this_calculation": ["PBEsol+U+V ground state (16 atoms, 2×2×2 k-mesh): 4 s on 16 vCPUs (Intel Xeon)."]}}